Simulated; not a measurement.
{"formula": "SrRh5Sb3", "space_group": "Cmcm", "property": "orbital make-up of the electronic states", "method": {"name": "r²SCAN, with Löwdin's projections of the states", "program": "our DFT code", "known_error": "In our tests on 61 crystals, our DFT code and VASP agreed within 0.05 eV on a centre and 1 point on a share nine times in ten, but another choice of orbitals often changes a share by 10 to 60% of itself, and typically moves a centre by 0.1 eV, or by 0.3 for an early metal's d and 0.7 for a metal's p."}, "notes": ["Our DFT code projects the states on free atoms' orbitals, made orthogonal by Löwdin's method, and our own script averages over energy, so counts and shares are approximate.", "A shell's centre is the mean energy of the middle 80% of its filled states, over all its element's atoms, and its marks are the means around their 10% and 90% points. Its count includes its share of the bonds, so a formally empty shell has one too.", "Energies are from the Fermi level, and states are counted down to −12 eV, or −17 for Sb 5s and Sb 5p. A shell may have gaps between its marks, so its centre is a mean and needn't be a level. Weight in a distant band can pull a mark far out, and the centre too.", "Densities of states are of both spins, and are converged to about 5%, except beside narrow peaks and in dips. Those at the Fermi level are averaged over about 0.1 eV, so beside a steep edge they take in its tail.", "The rest of the states lies in shells that aren't named, such as most elements' outer s, or in no orbital, as between the atoms. Most metals' empty p shells aren't projected on, so their neighbours' counts and shares take in part of that weight.", "The empty d shell of Sr is projected on for the shares, and not for the counts.", "The d shell of Sr is wide enough to take in part of the neighbours' states, so its weight at the Fermi level can be too high.", "These states are calculated without spin–orbit coupling, which would split Sb 5p."], "values": {"filled_shells": {"Rh 4d": {"electrons_per_atom": 8.5, "centre_eV": -2.42, "lower_mark_eV": -4.8, "upper_mark_eV": -0.8}, "Sb 5s": {"electrons_per_atom": 1.5, "centre_eV": -10.34, "lower_mark_eV": -11.3, "upper_mark_eV": -6.0}, "Sb 5p": {"electrons_per_atom": 3.4, "centre_eV": -4.05, "lower_mark_eV": -5.8, "upper_mark_eV": -1.1}}, "states_at_the_fermi_level_per_eV_per_atom": 0.47, "mean_states_per_eV_per_atom_in_ranges_from_the_fermi_level": {"−1.5 to 0 eV": 1.13, "−0.3 to 0 eV": 0.49, "0 to 0.3 eV": 0.45, "0 to 1.5 eV": 0.47}, "shares_at_the_fermi_level_percent": {"Rh 4d": 67, "Sb 5p": 21, "Sr 4d": 4, "Sb 5s": 2, "the rest": 6}, "states_at_the_fermi_level_per_eV_per_atom_of_its_element": {"Sr 4d": 0.19, "Rh 4d": 0.57, "Sb 5s": 0.023, "Sb 5p": 0.3}}, "structure": {"cell": {"a": 4.17, "b": 13.33, "c": 12.991}, "sites": [["Sr", "4c", 0, 0.1843, 0.25], ["Rh", "4a", 0, 0, 0], ["Rh", "8f", 0, 0.1925, 0.5693], ["Rh", "8f", 0, 0.4458, 0.1385], ["Sb", "4c", 0, 0.9064, 0.25], ["Sb", "8f", 0, 0.3795, 0.5465]], "relaxed_in": "r²SCAN", "starting_structure": "a calculated one from the Alexandria database"}, "ground_state": {"method": "r²SCAN", "program": "our DFT code", "energy_above_hull_meV_per_atom": 31, "magnetic_order": "none"}, "notes_on_the_results": {"notes": ["Within 1.5 eV of the Fermi level the density of states, per eV and atom and averaged over about 0.1 eV, is highest (1.85) at −1.25 eV. Within 1.5 eV of the Fermi level it is lowest (0.39) at +0.65 eV."]}, "run_times": {"this_property": ["Our DFT code, r²SCAN single point with density of states, 2 runs (18 atoms, 243 k-points, 1,445-point k-mesh for the density of states): 2.4 to 3.4 min each on 16 vCPUs (Intel Xeon).", "Of these, the runs added for the analysis of the shells (methods run: r²SCAN) used 38 vCPU-minutes.", "Of these, the runs added for the analysis of the Fermi level (methods run: r²SCAN) used 54 vCPU-minutes.", "A calculation may also rest on runs that weren't added for it."]}}